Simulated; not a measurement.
{"reaction": "SiCpCl3 → SiCpCl2 + Cl", "what": "Loss of Cl from trichloro(cyclopentadienyl)silane as a radical, in the gas", "ligands": {"Cp": "cyclopentadienyl"}, "about": "Each species is calculated as one uncharged molecule in vacuum, in its lowest form found, whatever its form in a real solid, liquid or vapour. Molecules are chosen to fill series, and some have never been made.", "series": ["Loss of Cl from MCpCl3 as a radical, in the gas", "Loss of X from SiCpX3 as a radical, in the gas", "Loss of Cl from SiCl3Z as a radical, in the gas"], "method": {"program": "The DFT code, in Gaussian basis sets, with all electrons and scalar relativity (X2C).", "structures": "Shapes, conformers and spins were searched with the learned potential OrbMol-v2. The lowest few of each spin were then relaxed in PBE0-D3(BJ), which also gave the harmonic vibrations. That used x2c-TZVPPall on C and H, and the energies' basis on other atoms.", "energies": "Single points on those structures, each with a search for lower electronic states, in x2c-TZVPPall (quadruple zeta from K on) with added diffuse functions, and with no counterpoise correction. Open shells are unrestricted, and so is a singlet where that lowers it. Each species has the spin that is lowest in ωB97M-V, which is the main method. ωB97M(2) is a double hybrid.", "CCSD(T)": "On restricted Hartree–Fock orbitals, in x2c-TZVPPall, plus MP2's change on going to x2c-QZVPPall with added diffuse functions. Hf to Hg instead have cc-pwCVTZ-PP and cc-pwCVQZ-PP, with core potentials. The valence is correlated, with any shells just under it, and the rest is frozen. It isn't extrapolated to a complete basis.", "thermal_terms": "An ideal gas at 1 bar, of rigid rotors with PBE0-D3(BJ)'s unscaled harmonic vibrations. The entropy of modes under about 100 cm⁻¹ is damped by Grimme's formula. Only one conformer counts, so entropies and free energies of floppy molecules are rough. All the methods share these terms, and the spin–orbit shift.", "charges_and_bond_orders": "Intrinsic charges and spin populations come from the DFT code's own form of intrinsic atomic orbitals, and bond orders are Wiberg–Mayer indices in similar orbitals.", "spin_orbit_coupling": "Only degenerate radicals' first-order lowering is counted, from their PBE0 orbitals, or for a free atom from the DFT code's built-in PBE atom."}, "check_against_measurements": "On 36 measured main-group bond enthalpies (nearly all to H, halogens or alkyls, and none of them to Ga or In), ωB97M-V is off by a mean of 10 kJ/mol (3.1%), and passes the marks that were set beforehand. Its changes between like molecules are 18% off, and 40 of the 40 clear ones have the right sign. The other methods' mean errors are PBE0-D3(BJ) 4.7% on 39, r²SCAN-D4 5.4% on 39, ωB97M(2) 3.3%, CCSD(T) 3.3% on 38. Cases that the two ωB97M functionals were probably fitted to don't count for those.", "check_of_the_search": "Of 139 random reactions that were searched again, with 2.5 times the effort and other random starts, 0 of 263 species and 2 of 32 saddles came out over 4 kJ/mol lower. The largest fall in a barrier was 41 kJ/mol (13%). The reaction enthalpies moved by a mean of 0.1 kJ/mol (0.04%). That leaves out 1 whose repeat hadn't ended.", "products_less_reactants": {"enthalpy_at_298_K_kJ_per_mol": {"ωB97M-V": 472.5, "PBE0-D3(BJ)": 452.1, "r²SCAN-D4": 450.6, "ωB97M(2)": 467.1, "CCSD(T)": 461.0}, "agreement": "The 5 values agree on its sign. They span 22 kJ/mol, or 5% of ωB97M-V's.", "its_parts_kJ_per_mol": {"ωB97M-V electronic energy": 479.8, "spin–orbit shift": -3.7, "PBE0-D3(BJ) zero-point energy": -6.6, "heating to 298 K": 2.9}, "PBE0-D3(BJ)_entropy_at_298_K_J_per_mol_K": 145, "ωB97M-V_Gibbs_energy_at_1_bar_kJ_per_mol": {"298 K": 429, "500 K": 400, "700 K": 370}, "D3(BJ)_dispersion's_part_of_PBE0's_value_kJ_per_mol": 9.9}, "the_broken_bond_in_PBE0-D3(BJ)": {"ligand": "Cl", "distances_Å": {"Si–Cl": 2.041}, "bond_order": 0.89, "relaxed_force_constant_N_per_m": 283, "ligand's_intrinsic_charge_e": -0.31, "ligand's_Bader_charge_e": -0.76, "electronic_energy_to_part_the_unrelaxed_fragments_kJ_per_mol": 461, "their_relaxation_afterwards_kJ_per_mol": {"the rest": -3, "the ligand": 0}}, "ceilings_on_the_rate": {"method": "A rough ceiling, as no path was searched: the equilibrium constant, times the rate at which the two products would rejoin if every collision of hard spheres 5 Å across did so, and at most kT/h. A barrier to rejoining, a change of spin or the need to line up makes the real rate lower, perhaps by powers of ten. It's the forward rate alone, in the high-pressure limit, so a small molecule at a reactor's pressure can be far slower, and a surface far faster. The rates aren't checked against measurements, and an error of 10 kJ/mol changes one 8-fold at 300 °C. The methods share their entropies, whose error can be tenfold too, and isn't in the spread.", "200 °C": {"log10_of_the_rate_per_s": {"ωB97M-V": -34.7, "PBE0-D3(BJ)": -32.5, "r²SCAN-D4": -32.3, "ωB97M(2)": -34.1, "CCSD(T)": -33.4}, "spread_across_methods_in_powers_of_ten": 2.4, "in_ωB97M-V": {"set_by": "the products' parting", "ΔH_kJ_per_mol": 473, "log10_of_the_prefactor_of_exp(−ΔH/RT)_per_s": 17.5}}, "300 °C": {"log10_of_the_rate_per_s": {"ωB97M-V": -25.6, "PBE0-D3(BJ)": -23.8, "r²SCAN-D4": -23.6, "ωB97M(2)": -25.1, "CCSD(T)": -24.6}, "spread_across_methods_in_powers_of_ten": 2.0, "in_ωB97M-V": {"set_by": "the products' parting", "ΔH_kJ_per_mol": 473, "log10_of_the_prefactor_of_exp(−ΔH/RT)_per_s": 17.5}}, "400 °C": {"log10_of_the_rate_per_s": {"ωB97M-V": -19.3, "PBE0-D3(BJ)": -17.7, "r²SCAN-D4": -17.6, "ωB97M(2)": -18.9, "CCSD(T)": -18.4}, "spread_across_methods_in_powers_of_ten": 1.7, "in_ωB97M-V": {"set_by": "the products' parting", "ΔH_kJ_per_mol": 473, "log10_of_the_prefactor_of_exp(−ΔH/RT)_per_s": 17.4}}}, "species": [{"species": "SiCpCl3", "name": "trichloro(cyclopentadienyl)silane", "formula": "C5H5Cl3Si", "spin": "singlet", "starts_relaxed": {"by the learned potential": 24, "by DFT, until clearly higher": 1}, "in_PBE0-D3(BJ)": {"bonds_to_the_centre": [{"ligand": "Cp", "count": 1, "binds": "by 1 of its 5 possible donor atoms", "distances_Å": {"Si–C": [1.872, 2.725, 2.726, 3.561, 3.561]}, "sum_of_those_bonds'_orders": 0.89, "relaxed_force_constant_N_per_m": 263, "ligand's_intrinsic_charge_e": -0.26}, {"ligand": "Cl", "count": 2, "distances_Å": {"Si–Cl": 2.041}, "bond_order": 0.89, "relaxed_force_constant_N_per_m": 283, "ligand's_intrinsic_charge_e": -0.31}, {"ligand": "Cl", "count": 1, "distances_Å": {"Si–Cl": 2.028}, "bond_order": 0.92, "relaxed_force_constant_N_per_m": 298, "ligand's_intrinsic_charge_e": -0.29}], "angles_degrees": {"Cl–Si–Cl": [108, 109], "Cl–Si–Cp": [109, 110, 113]}, "centre's_charge_e": {"intrinsic": 1.16, "Bader": 2.89}, "dipole_moment_D": 1.75, "highest_filled_level_eV": -6.88, "orbital_gap_eV": 5.72, "zero_point_energy_kJ_per_mol": 235.1, "entropy_at_298_K_J_per_mol_K": 411, "strongest_harmonic_infrared_bands_[cm⁻¹,km/mol]": [[526, 86], [600, 285], [724, 139], [795, 31], [1023, 87]], "atoms_Å": "Si 0.000 0.000 0.000; C 0.526 3.163 -1.549; C 1.261 2.077 -1.233; C 0.891 1.641 0.138; C -0.091 2.659 0.591; C -0.309 3.522 -0.422; H 0.547 3.686 -2.495; H 1.976 1.564 -1.859; H 1.727 1.451 0.818; H -0.561 2.657 1.563; H -1.001 4.353 -0.407; Cl -0.616 -0.597 1.852; Cl -1.613 0.091 -1.225; Cl 1.284 -1.416 -0.715"}}, {"species": "SiCpCl2", "name": "dichloro(cyclopentadienyl)silicon", "formula": "C5H5Cl2Si", "spin": "doublet", "⟨S²⟩_in_ωB97M-V": 0.751, "starts_relaxed": {"by the learned potential": 32, "by DFT, until clearly higher": 2}, "in_PBE0-D3(BJ)": {"bonds_to_the_centre": [{"ligand": "Cp", "count": 1, "binds": "by 1 of its 5 possible donor atoms", "distances_Å": {"Si–C": [1.904, 2.684, 2.685, 3.455, 3.455]}, "sum_of_those_bonds'_orders": 0.95, "relaxed_force_constant_N_per_m": 221, "ligand's_intrinsic_charge_e": -0.25}, {"ligand": "Cl", "count": 2, "distances_Å": {"Si–Cl": 2.063}, "bond_order": 0.94, "relaxed_force_constant_N_per_m": 254, "ligand's_intrinsic_charge_e": -0.3}], "angles_degrees": {"Cl–Si–Cl": [107], "Cl–Si–Cp": [109]}, "centre's_charge_e": {"intrinsic": 0.86, "Bader": 2.12}, "centre's_intrinsic_spin_population": 0.77, "dipole_moment_D": 1.77, "highest_filled_level_eV": -6.61, "orbital_gap_eV": 3.63, "zero_point_energy_kJ_per_mol": 228.5, "entropy_at_298_K_J_per_mol_K": 391, "strongest_harmonic_infrared_bands_[cm⁻¹,km/mol]": [[519, 118], [553, 112], [716, 105], [784, 58], [945, 52]], "atoms_Å": "Si 0.000 0.000 0.000; C 2.135 2.244 -1.531; C 3.046 1.458 -0.733; C 2.427 1.075 0.407; C 1.028 1.561 0.365; C 0.950 2.349 -0.887; H 2.369 2.671 -2.496; H 4.060 1.212 -1.014; H 2.837 0.476 1.207; H 0.609 1.999 1.274; H 0.065 2.868 -1.223; Cl 0.109 -1.280 1.614; Cl -1.981 0.529 -0.225"}}, {"species": "Cl", "name": "chlorine atom", "formula": "Cl", "smiles": "[Cl]", "spin": "doublet", "⟨S²⟩_in_ωB97M-V": 0.752}], "run_times": ["search over shapes, conformers and spins, with the learned potential OrbMol-v2, 2 runs (13 to 14 atoms): 62 to 72 s each on 4 vCPUs (AMD EPYC).", "PBE0-D3(BJ) relaxations and vibrations, in the DFT code, 2 runs (13 to 14 atoms): 133 to 252 s each on 8 vCPUs (AMD EPYC).", "single points in four functionals, with PBE0's charges and bond orders, in the DFT code, 2 runs (13 to 14 atoms): 63 to 97 s each on 8 vCPUs (AMD EPYC).", "PBE0-D3(BJ) relaxations and vibrations, in the DFT code (1 atoms): 5 s on 4 vCPUs (Intel Xeon).", "single points in four functionals, with PBE0's charges and bond orders, in the DFT code (1 atoms): 7 s on 4 vCPUs (Intel Xeon).", "CCSD(T) in a triple-zeta basis, and MP2 in a quadruple-zeta one, in the DFT code, 2 runs (13 to 14 atoms): 317 to 934 s each on 16 vCPUs (AMD EPYC).", "CCSD(T) in a triple-zeta basis, and MP2 in a quadruple-zeta one, in the DFT code (1 atoms): 4 s on 4 vCPUs (AMD EPYC).", "PBE0-D3(BJ) single points of the two unrelaxed fragments, in the DFT code (13 atoms): 9 s on 4 vCPUs (AMD EPYC)."]}